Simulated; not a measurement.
{"material": "Hf0.5Zr0.5O2 with Sm on 12.5% of the cation sites and compensating vacancies on 3.12% of the O sites, stress-free", "series": ["Hf0.5Zr0.5O2 with 4 X on cation sites and 2 anion vacancies, in a cell of 32 formula units, stress-free: the element X changes", "Hf0.5Zr0.5O2 with 2n Sm on cation sites and n anion vacancies, in a cell of 32 formula units, stress-free: the number n changes", "Fluorite oxides with 4 Sm on cation sites and 2 anion vacancies, in a cell of 32 formula units, stress-free: the host changes"], "method": "Plane-wave PAW DFT in our DFT code, with static nuclei, in a neutral periodic cell of 32 formula units, Hf14Zr14Sm4O62. Structures were searched with the learned potential PET-MAD, which also proposed the steps, and relaxed on r²SCAN+rVV10's forces at the k-point (¼, ¼, ¼). Values in r²SCAN, PBEsol and LDA are each relaxed again in that functional, on its own lattice, and HSE06's are single points on the r²SCAN+rVV10 structures. Energies, gaps and charges are taken on four k-points that include Γ, after a search for lower electronic states, which also tries spin in the main method, and in the others if the gap is narrow. A gap is between the last filled and the first empty level there, a defect's included. The smooth cutoff is centred at 570 eV, or 510 eV in HSE06. The cell's edges are free and its angles held, but for the monoclinic phase's own. The polar phase's long axis is a, its polar and spacer layers alternate along b, and its polar axis is c. Space groups are those of the pure oxides. Each phase was tested for a plateau by relaxing its atoms further, towards 0.001 eV/Å, and then its cell if they moved, and any fall of over 0.5 meV per formula unit was kept. The cations are in one fixed quasi-random arrangement. The 4f shell of Sm is held in the core. Coordinations are Hoppe's effective ones, with their weighted bond lengths. PET-MAD tried each compensating vacancy or guest anion on each site in turn, separately in each stress-free phase. With several such vacancies that reaches only a few of their arrangements, so a phase's lowest one may lie several to tens of meV per formula unit under the one that is given. The search for the tetragonal phase leans against forms in which Hf and Zr lose their eighth bond, and of two searches for a sevenfold phase, one that keeps it whole is preferred to one that half collapses. Two cells' levels are lined up by the mean electrostatic potential at their O atoms. There is no vibrational, surface or interface energy.", "known_errors": ["The checks against measurements give mean differences, for r²SCAN+rVV10 unless another method is named. Our marks were set beforehand. A value's is in brackets, and changes between compositions or stresses have to be within 50% of their size, with 80% going the right way.", "The polar phase's lattice constants, against measured ones of HfO2 with Ce, Y or Zr and of ZrO2: 0.6% off on 16 values (mark 1%). This met our marks.", "The HSE06 gap, against a film of Hf0.5Zr0.5O2: 6% too high on 1 value (mark 10%). This met our marks.", "The tetragonal phase's energy over the monoclinic's at 0 K, against the heats of that change in hot HfO2 and ZrO2: 28% too high on 2 values (mark 30%); the change is 98% off. This missed our marks.", "Whether the dopants with which one lab found a high remanent polarisation (Y, La, Sr, Ba, Nd, Sm and Er) favour polar over monoclinic HfO2, at 6.25%, more than those with a low one (Al, Ga, In, Mg, Co and Ni): 42 of 42 pairs go the right way. This met our marks. The order within either group wasn't tested.", "Which way HfO2's phases move with more Y, Sr, Ba, Mg or Ce, against experiment: 5 of 6 go the right way. This met our marks. The wrong one is Mg's.", "Other dopants weren't checked, nor the effects of vacancies or strain.", "VASP's r²SCAN+rVV10 differs by 6% on 23 energies (of 36 meV per formula unit on average).", "In undoped crystals, on 33 energies (of 47 meV per formula unit on average), the differences from the RPA are 6% for r²SCAN+rVV10, 33% for r²SCAN, 13% for PBEsol, 35% for LDA and 50% for HSE06.", "A doped cell's stress-free phases are searched twice, the second time harder. So a lower form may remain.", "Another quasi-random arrangement of the dopants changed 84 energies between phases by 24% on average, and 28 meV per formula unit at most."], "doubts": ["Some of these results are doubtful; see the notes after them."], "energy_over_the_polar_phase_meV_per_formula_unit": {"monoclinic (P2₁/c)": {"r²SCAN+rVV10": -9.2, "r²SCAN": -26.1, "PBEsol": -24.6, "LDA": -5.8, "HSE06": -35.3, "methods_agree_on_the_sign": "yes"}, "antipolar orthorhombic (Pbca)": {"r²SCAN+rVV10": -1.3, "r²SCAN": -1.6, "PBEsol": -0.3, "LDA": 3.2, "HSE06": 0.5, "methods_agree_on_the_sign": "too close to tell"}, "tetragonal (P4₂/nmc)": {"r²SCAN+rVV10": -27.5, "r²SCAN": -22.4, "PBEsol": -26.3, "LDA": -36.6, "HSE06": -21.8, "methods_agree_on_the_sign": "yes"}}, "lowest_of_these": {"r²SCAN+rVV10": "tetragonal", "r²SCAN": "monoclinic", "PBEsol": "tetragonal or monoclinic (within 2 meV)", "LDA": "tetragonal", "HSE06": "monoclinic"}, "r²SCAN+rVV10_over_the_polar_phase_in_two_other_quasi_random_arrangements_searched_once_meV_per_formula_unit": [{"monoclinic": 11.2, "antipolar": 3.5, "tetragonal": -35.2}, {"monoclinic": -13.1, "antipolar": -8.7, "tetragonal": -36.2}], "changes": {"from": "Hf0.5Zr0.5O2, stress-free", "the monoclinic (P2₁/c) phase's energy over the polar phase's, in meV per formula unit": {"r²SCAN+rVV10": 29.7, "r²SCAN": 29.6, "PBEsol": 31.8, "LDA": 38.4, "HSE06": 30.3, "methods_agree_on_the_sign": "yes"}, "the antipolar orthorhombic (Pbca) phase's energy over the polar phase's, in meV per formula unit": {"r²SCAN+rVV10": 15.5, "r²SCAN": 11.4, "PBEsol": 13.7, "LDA": 19.1, "HSE06": 11.0, "methods_agree_on_the_sign": "yes"}, "the tetragonal (P4₂/nmc) phase's energy over the polar phase's, in meV per formula unit": {"r²SCAN+rVV10": -81.4, "r²SCAN": -78.8, "PBEsol": -76.8, "LDA": -75.8, "HSE06": -76.0, "methods_agree_on_the_sign": "yes"}, "the polar phase's gap, in eV": {"r²SCAN+rVV10": -0.4, "r²SCAN": -0.35, "PBEsol": -0.34, "LDA": -0.4, "HSE06": -0.43, "methods_agree_on_the_sign": "yes"}, "the polar phase's last filled and first empty levels, in eV": {"HSE06": [0.08, -0.35]}}, "phases": {"polar orthorhombic (Pca2₁)": {"search": "PET-MAD relaxed 171 starts, of which 169 kept this phase, and r²SCAN+rVV10 refined 18.", "r²SCAN+rVV10": {"a_b_c_A": [5.229, 5.11, 5.145], "volume_per_cation_site_A3": 34.37, "by_element": {"Sm": {"coordination": 7.2, "bond_A": 2.361, "bader_charge_e": 2.21}, "Hf": {"coordination": 6.5, "bond_A": 2.129, "bader_charge_e": 2.72}, "Zr": {"coordination": 6.6, "bond_A": 2.146, "bader_charge_e": 2.69}, "O": {"coordination": 3.4, "bond_A": 2.153, "bader_charge_e": -1.36}}, "mean_anion_shifts_from_fluorite_A": {"tetragonal_along_a": 0.254, "polar_along_c": 0.176, "antipolar_along_c": 0.162}, "rms_shift_from_the_pure_phase_A": 0.3}, "r²SCAN": {"a_b_c_A": [5.249, 5.12, 5.159]}, "PBEsol": {"a_b_c_A": [5.218, 5.102, 5.136]}, "LDA": {"a_b_c_A": [5.166, 5.065, 5.093]}, "gap_eV": {"r²SCAN+rVV10": 4.18, "r²SCAN": 4.23, "PBEsol": 3.69, "LDA": 3.65, "HSE06": 5.29}, "lowest_sites_found": [{"what": "anion vacancy", "bonded_sites": ["Hf", "Hf", "Zr"], "nearest_dopant_A": 3.5, "nearest_vacancy_A": 4.8}, {"what": "anion vacancy", "bonded_sites": ["Hf", "Zr", "Zr"], "nearest_dopant_A": 3.7, "nearest_vacancy_A": 4.8}]}, "monoclinic (P2₁/c)": {"search": "PET-MAD relaxed 171 starts, of which 171 kept this phase, and r²SCAN+rVV10 refined 18.", "r²SCAN+rVV10": {"a_b_c_A": [5.319, 5.171, 5.238], "angles_deg": [90.0, 90.0, 98.7], "volume_per_cation_site_A3": 35.61, "by_element": {"Sm": {"coordination": 6.7, "bond_A": 2.332, "bader_charge_e": 2.2}, "Hf": {"coordination": 6.5, "bond_A": 2.121, "bader_charge_e": 2.71}, "Zr": {"coordination": 6.5, "bond_A": 2.139, "bader_charge_e": 2.67}, "O": {"coordination": 3.3, "bond_A": 2.144, "bader_charge_e": -1.36}}}, "r²SCAN": {"a_b_c_A": [5.348, 5.191, 5.243], "angles_deg": [90.0, 90.0, 98.9]}, "PBEsol": {"a_b_c_A": [5.32, 5.171, 5.228], "angles_deg": [90.0, 90.0, 99.1]}, "LDA": {"a_b_c_A": [5.266, 5.127, 5.191], "angles_deg": [90.0, 90.0, 99.0]}, "gap_eV": {"r²SCAN+rVV10": 4.1, "r²SCAN": 4.14, "PBEsol": 3.63, "LDA": 3.6, "HSE06": 5.2}, "last_filled_and_first_empty_levels'_shifts_from_the_polar_phase_eV": {"HSE06": [-0.11, -0.2]}, "lowest_sites_found": [{"what": "anion vacancy", "bonded_sites": ["Hf", "Sm", "Zr"], "nearest_dopant_A": 2.1, "nearest_vacancy_A": 5.5}, {"what": "anion vacancy", "bonded_sites": ["Hf", "Hf", "Zr"], "nearest_dopant_A": 3.6, "nearest_vacancy_A": 5.5}]}, "antipolar orthorhombic (Pbca)": {"search": "PET-MAD relaxed 171 starts, of which 171 kept this phase, and r²SCAN+rVV10 refined 18.", "r²SCAN+rVV10": {"a_b_c_A": [5.274, 5.079, 5.142], "volume_per_cation_site_A3": 34.44, "by_element": {"Sm": {"coordination": 6.8, "bond_A": 2.339, "bader_charge_e": 2.2}, "Hf": {"coordination": 6.6, "bond_A": 2.126, "bader_charge_e": 2.72}, "Zr": {"coordination": 6.6, "bond_A": 2.144, "bader_charge_e": 2.68}, "O": {"coordination": 3.3, "bond_A": 2.147, "bader_charge_e": -1.36}}}, "r²SCAN": {"a_b_c_A": [5.286, 5.093, 5.156]}, "PBEsol": {"a_b_c_A": [5.264, 5.073, 5.134]}, "LDA": {"a_b_c_A": [5.189, 5.049, 5.095]}, "gap_eV": {"r²SCAN+rVV10": 4.15, "r²SCAN": 4.19, "PBEsol": 3.7, "LDA": 3.77, "HSE06": 5.26}, "last_filled_and_first_empty_levels'_shifts_from_the_polar_phase_eV": {"HSE06": [-0.14, -0.17]}, "lowest_sites_found": [{"what": "anion vacancy", "bonded_sites": ["Hf", "Sm", "Zr"], "nearest_dopant_A": 2.0, "nearest_vacancy_A": 5.3}, {"what": "anion vacancy", "bonded_sites": ["Hf", "Hf", "Zr"], "nearest_dopant_A": 3.6, "nearest_vacancy_A": 5.3}]}, "tetragonal (P4₂/nmc)": {"search": "PET-MAD relaxed 171 starts, of which 171 kept this phase, and r²SCAN+rVV10 refined 18.", "r²SCAN+rVV10": {"a_b_c_A": [5.132, 5.147, 5.148], "volume_per_cation_site_A3": 34.0, "by_element": {"Sm": {"coordination": 7.5, "bond_A": 2.368, "bader_charge_e": 2.21}, "Hf": {"coordination": 6.6, "bond_A": 2.132, "bader_charge_e": 2.73}, "Zr": {"coordination": 6.9, "bond_A": 2.166, "bader_charge_e": 2.69}, "O": {"coordination": 3.5, "bond_A": 2.168, "bader_charge_e": -1.37}}, "rms_shift_from_the_pure_phase_A": 0.32, "share_of_Hf_and_Zr_with_eight_bonds_of_those_that_vacancies_allow": 0.62}, "r²SCAN": {"a_b_c_A": [5.144, 5.161, 5.163]}, "PBEsol": {"a_b_c_A": [5.122, 5.136, 5.137]}, "LDA": {"a_b_c_A": [5.08, 5.091, 5.092]}, "gap_eV": {"r²SCAN+rVV10": 4.44, "r²SCAN": 4.45, "PBEsol": 3.93, "LDA": 3.93, "HSE06": 5.59}, "last_filled_and_first_empty_levels'_shifts_from_the_polar_phase_eV": {"HSE06": [-0.1, 0.19]}, "note": "It's nearer to the cubic phase than to the tetragonal one, and that shift is from the cubic one.", "lowest_sites_found": [{"what": "anion vacancy", "bonded_sites": ["Hf", "Hf", "Zr", "Zr"], "nearest_dopant_A": 4.3, "nearest_vacancy_A": 5.8}, {"what": "anion vacancy", "bonded_sites": ["Hf", "Hf", "Sm", "Zr"], "nearest_dopant_A": 2.2, "nearest_vacancy_A": 5.8}]}, "non-polar orthorhombic (Pbcn)": {"search": "PET-MAD relaxed 395 starts, of which 26 kept this phase, and r²SCAN+rVV10 refined 4.", "not_found": "In r²SCAN+rVV10 it relaxed to a structure nearer to the tetragonal phase. It ended 0.27 Å rms from the pure tetragonal phase, with 2 atoms over 0.7 Å from its sites, and 20% of the way to the polar phase. That end lies at -2.9 meV per formula unit from the polar phase."}}, "r²SCAN+rVV10_structure_of_the_polar_phase": {"cell_A": [[10.459, 0.0, 0.0], [0.0, 10.22, 0.0], [0.0, 0.0, 10.29]], "fractional_positions": {"Sm": "0.9994 0.9947 0.9990; 0.2475 0.5091 0.2644; 0.4995 0.5025 0.5090; 0.4997 0.7558 0.7494", "Hf": "0.0175 0.0084 0.4890; 0.9861 0.2402 0.7516; 0.0091 0.5073 0.5100; 0.9845 0.7379 0.2526; 0.2664 0.2395 0.4964; 0.2437 0.7502 0.5164; 0.4807 0.2392 0.2399; 0.4867 0.2474 0.7517; 0.5154 0.5038 0.9984; 0.5008 0.7479 0.2391; 0.7414 0.0146 0.7604; 0.7644 0.2498 0.0051; 0.7700 0.2433 0.4949; 0.7568 0.7402 0.9906", "Zr": "0.9868 0.2430 0.2480; 0.0150 0.5034 0.0085; 0.0060 0.7386 0.7601; 0.2350 0.0064 0.2437; 0.2348 0.0065 0.7447; 0.2616 0.2394 0.9965; 0.2389 0.5038 0.7528; 0.2672 0.7361 0.0030; 0.5075 0.0088 0.9912; 0.5245 0.0212 0.5065; 0.7327 0.0096 0.2389; 0.7347 0.5045 0.2505; 0.7434 0.5066 0.7522; 0.7423 0.7400 0.4855", "O": "0.1331 0.1411 0.1229; 0.1203 0.1474 0.3731; 0.1365 0.1350 0.6193; 0.1174 0.1371 0.8632; 0.0692 0.4042 0.1759; 0.1760 0.4110 0.4533; 0.0657 0.4069 0.6859; 0.1813 0.4025 0.9274; 0.1303 0.6517 0.1287; 0.1005 0.6492 0.3908; 0.1324 0.6332 0.6336; 0.1173 0.6304 0.8824; 0.0765 0.8983 0.1841; 0.1786 0.9085 0.4138; 0.0851 0.8842 0.6399; 0.1552 0.8730 0.8832; 0.3844 0.1022 0.1198; 0.3740 0.0897 0.3741; 0.3929 0.1258 0.6198; 0.3612 0.1108 0.8654; 0.3263 0.3333 0.1592; 0.4098 0.3385 0.3969; 0.3291 0.3515 0.6629; 0.4325 0.3416 0.9204; 0.3991 0.6147 0.1256; 0.3692 0.6795 0.3838; 0.3642 0.6222 0.6355; 0.3665 0.6033 0.8861; 0.3331 0.8488 0.1716; 0.3582 0.8849 0.6181; 0.3988 0.8635 0.9144; 0.6316 0.1429 0.1214; 0.6210 0.1380 0.3735; 0.6364 0.1453 0.6248; 0.6144 0.1369 0.8701; 0.5704 0.4035 0.1697; 0.6812 0.3930 0.4157; 0.5792 0.4058 0.6932; 0.6843 0.4069 0.9281; 0.6402 0.6438 0.1233; 0.6156 0.6362 0.3667; 0.6482 0.6331 0.6229; 0.6228 0.6316 0.8805; 0.5840 0.8995 0.1397; 0.6182 0.8803 0.3786; 0.6519 0.8927 0.6229; 0.6508 0.8910 0.8933; 0.8744 0.1175 0.1323; 0.8655 0.1057 0.3762; 0.8904 0.0920 0.6302; 0.8560 0.1276 0.8752; 0.8246 0.3500 0.1691; 0.9330 0.3420 0.4245; 0.8258 0.3452 0.6644; 0.9312 0.3470 0.9209; 0.8832 0.6130 0.1291; 0.8598 0.6045 0.3794; 0.8866 0.6364 0.6293; 0.8725 0.6155 0.8828; 0.8338 0.8593 0.1357; 0.9005 0.8550 0.4154; 0.8795 0.8697 0.8388"}}, "notes_on_the_results": {"doubts": ["The cell that is listed as the polar phase is strongly distorted, and lies 40% of the way to the tetragonal phase. The other energies count from it.", "The cell that is listed as tetragonal is so only on average. It has distorted with the cell's own period, and only 62% of the Hf and Zr that could have eight bonds keep them. An undistorted tetragonal phase would lie higher."]}, "run_times": ["one phase's search with PET-MAD, and its r²SCAN+rVV10 relaxations in our DFT code, 20 runs (94 atoms): 899 to 5,761 s each on 8 vCPUs (AMD EPYC).", "tighter r²SCAN+rVV10 relaxations of the phases in our DFT code, 12 runs (94 atoms): 60 to 164 s each on 8 vCPUs (AMD EPYC, Intel Xeon).", "r²SCAN+rVV10 single points in our DFT code, with a search for lower electronic states and Bader charges (94 atoms): 721 s on 16 vCPUs (AMD EPYC).", "the phases, bands and saddle relaxed again in r²SCAN, in our DFT code, with steps from PET-MAD (94 atoms): 339 s on 8 vCPUs (AMD EPYC).", "tighter r²SCAN relaxations of the phases in our DFT code (94 atoms): 816 s on 8 vCPUs (Intel Xeon).", "r²SCAN single points in our DFT code, with a search for lower electronic states (94 atoms): 265 s on 16 vCPUs (AMD EPYC).", "the phases, bands and saddle relaxed again in PBEsol, in our DFT code, with steps from PET-MAD (94 atoms): 243 s on 8 vCPUs (AMD EPYC).", "tighter PBEsol relaxations of the phases in our DFT code (94 atoms): 217 s on 8 vCPUs (Intel Xeon).", "PBEsol single points in our DFT code, with a search for lower electronic states (94 atoms): 147 s on 16 vCPUs (AMD EPYC).", "the phases, bands and saddle relaxed again in LDA, in our DFT code, with steps from PET-MAD (94 atoms): 256 s on 8 vCPUs (AMD EPYC).", "tighter LDA relaxations of the phases in our DFT code (94 atoms): 572 s on 8 vCPUs (Intel Xeon).", "LDA single points in our DFT code, with a search for lower electronic states (94 atoms): 154 s on 16 vCPUs (AMD EPYC).", "HSE06 single points in our DFT code, with a search for lower electronic states (94 atoms): 48 s on one H200.", "r²SCAN+rVV10 single points in our DFT code, with a search for lower electronic states, 2 runs (94 atoms): 139 to 166 s each on 16 vCPUs (AMD EPYC)."]}